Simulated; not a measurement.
{"formula": "Al2SnO5", "space_group": "Cmcm", "property": "Seebeck coefficient against doping and temperature", "of": {"carriers": "holes"}, "method": {"name": "Boltzmann equation at a constant relaxation time, on r²SCAN's bands with spin–orbit coupling", "program": "The DFT code and BoltzTraP2 26.3.1", "known_error": "In our only tests with gaps over 1 eV in r²SCAN, on three oxides and TiCoSb, whose gaps reach 2.2 eV, it fell short of all 14 measured coefficients, typically by a third. Our checks add no k-points between the lines that a note describes, so a value can occasionally be off by several times what they show, above all where many bands cross near an edge, as in a supercell."}, "notes": ["Each mass is that of one parabolic band with as many holes and the same conductivity or Seebeck coefficient.", "The values without an axis are for grains of all orientations side by side.", "While one sign of carrier conducts, the coefficient depends on how the relaxation time changes with energy, and not on its length. The second set of values has scattering in proportion to the density of states, which in doped crystals missed measurements by more, nearly always falling short, and sometimes had the wrong sign.", "Doping only moves the Fermi level in the static crystal's bands, which is crude at 10²¹ per cm³. Phonon drag and polarons are left out, and whether the crystal can be so doped or so heated isn't calculated.", "The remaining notes are on the crystal's structure and ground state.", "The gap in r²SCAN is typically 20 to 30% too narrow, by our tests."], "caution": "Some of these results are doubtful; see the notes after them.", "structure": {"cell": {"a": 3.637, "b": 9.571, "c": 10.057}, "sites": [["Al", "8f", 0, 0.1361, 0.0528], ["Sn", "4c", 0, 0.8133, 0.25], ["O", "4c", 0, 0.2226, 0.25], ["O", "8f", 0, 0.0435, 0.6097], ["O", "8f", 0, 0.3102, 0.5659]], "relaxed_in": "r²SCAN", "starting_structure": "a calculated one from the Alexandria database"}, "values": {"net_doping_per_cm3": [1e+18, 1e+19, 1e+20, 1e+21], "seebeck_coefficient_microvolt_per_K": {"300 K": [777, 579, 381, 189], "600 K": [848, 650, 452, 255], "900 K": [888, 689, 491, 293]}, "seebeck_coefficient_with_scattering_by_density_of_states_microvolt_per_K": {"300 K": [716, 518, 322, 141], "600 K": [813, 614, 416, 223], "900 K": [863, 664, 466, 270]}, "seebeck_coefficient_by_axis_microvolt_per_K": {"a": {"300 K": [783, 584, 386, 191], "600 K": [855, 656, 458, 262], "900 K": [902, 703, 505, 308]}, "b": {"300 K": [771, 573, 375, 186], "600 K": [856, 658, 460, 264], "900 K": [896, 697, 499, 302]}, "c": {"300 K": [777, 578, 381, 189], "600 K": [843, 644, 446, 249], "900 K": [878, 679, 481, 283]}}, "conductivity_over_relaxation_time_1e18_per_ohm_m_s": {"300 K": [0.01, 0.1, 1.0, 9.3], "600 K": [0.0068, 0.068, 0.68, 6.4], "900 K": [0.0052, 0.052, 0.52, 5.0]}, "conductivity_over_relaxation_time_by_axis_1e18_per_ohm_m_s": {"a": {"300 K": [0.0073, 0.073, 0.73, 6.8], "600 K": [0.005, 0.05, 0.5, 4.8], "900 K": [0.0041, 0.041, 0.41, 3.9]}, "b": {"300 K": [0.0059, 0.059, 0.58, 5.2], "600 K": [0.004, 0.04, 0.39, 3.8], "900 K": [0.0032, 0.032, 0.32, 3.1]}, "c": {"300 K": [0.018, 0.18, 1.7, 16], "600 K": [0.011, 0.11, 1.1, 11], "900 K": [0.0085, 0.085, 0.84, 8.1]}}, "fermi_level_below_the_valence_band_top_eV": {"300 K": [-0.17, -0.11, -0.05, 0.01], "600 K": [-0.41, -0.29, -0.17, -0.04], "900 K": [-0.66, -0.48, -0.3, -0.12]}, "conductivity_mass_in_electron_masses": {"300 K": [2.7, 2.7, 2.8, 3.0], "600 K": [4.1, 4.1, 4.2, 4.4], "900 K": [5.4, 5.4, 5.4, 5.6]}, "seebeck_mass_in_electron_masses": {"300 K": [9.0, 9.0, 9.0, 8.7], "600 K": [7.8, 7.8, 7.8, 7.6], "900 K": [7.0, 7.0, 7.0, 6.9]}, "highest_power_factor_over_relaxation_time_1e10_W_per_m_K2_s": {"300 K": 33, "600 K": 42, "900 K": 43}, "doping_at_that_power_factor_per_cm3": {"300 K": 1e+21, "600 K": 1e+21, "900 K": 1e+21}, "seebeck_coefficient_at_that_power_factor_microvolt_per_K": {"300 K": 189, "600 K": 255, "900 K": 293}, "gap_of_these_bands_eV": 4.06}, "ground_state": {"method": "r²SCAN", "program": "dft", "energy_above_hull_meV_per_atom": 98, "magnetic_order": "none"}, "notes_on_the_results": {"notes": ["The bands have a gap of 4.06 eV, against a gap of 4.05 eV without spin–orbit coupling.", "Within 0.3 eV of their top, the valence bands have maxima at a point near k = (0.35, 0.72, 0) (4 valleys), at a point near k = (0.38, 0.01, 0.28) (4 valleys, 0.01 eV lower), at a point near k = (0.42, 0.01, 0.5) (2 valleys, 0.04 eV lower), at a point near k = (0.14, 0.01, 0) (2 valleys, 0.06 eV lower) and further off at other points. Here k is in the reciprocal axes of the conventional cell. Valleys with a barrier of under 15 meV between them count as one. Where two bands cross, the interpolation can make the crossing look like a valley.", "The sums count the calculated bands' states within 1.2 eV of the band edges, with BoltzTraP2's limit on the Fermi function's argument (fd._FD_XMAX) set to 60. For the second set, our script finds the mean squared velocity at each energy in bins of 0.005 meV, on up to eight randomly shifted k-meshes.", "BoltzTraP2 interpolated the bands from 987 k-points that symmetry leaves distinct, and misses further points near the edges by about 1 meV. The crystal's lattice planes lie up to 10.1 Å apart, so each k-point near a band edge was put on a line of 12 across the zone, at right angles to those planes. As a check, the sums were repeated with lines of half as many, and with a Fourier series that is smoother from one line to the next, each time with other random shifts. That changes the given tables of Seebeck coefficients and conductivities by 2% or less, with a coefficient's size taken as at least 86 μV/K and at most 500.", "The highest power factor is sought among the dopings of 10¹⁷ to 10²¹ per cm³ that give the coefficient the carriers' own sign, and leave the Fermi level within 0.5 eV of the gap. At 300, 600 and 900 K it is still rising at one of those limits."]}, "run_times": {"this_property": ["r²SCAN+SOC single point with band energies, 3 runs (16 atoms, 80 k-points): from 17 s (bands at 56 k-points) to 37 s (bands at 217 k-points) on 16 vCPUs (AMD EPYC), summing to 77 s.", "r²SCAN+SOC single point with band energies, 3 runs (16 atoms, 80 k-points, bands at 224 k-points): 66 to 89 s each on 16 vCPUs (Intel Xeon), summing to 4.0 min.", "BoltzTraP2, band interpolation and Boltzmann transport, 3 runs (16 atoms, 14 bands): from 17 s to 57 s (both of those: 987 irreducible k-points) on 4 vCPUs, summing to 94 s.", "BoltzTraP2, band interpolation and search for valleys (16 atoms, 14 bands, 321 irreducible k-points): 3 s on 4 vCPUs (Intel Xeon).", "Together these used 92 vCPU-minutes."]}}